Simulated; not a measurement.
{"formula": "Pd3PtAu2", "space_group": "P4/mmm", "property": "magnetic moments under pressure", "method": {"name": "r²SCAN, from cells of slightly less and more volume with the shape and atoms relaxed, at 0 K", "program": "dft", "known_error": "In our tests of r²SCAN on three strongly magnetic metals, the net moment's fall with pressure was within 12% of the measured one in two of them, but three times too small in YFe₂, and in 29 crystals whose d ln m/d ln V was 1 or more, another meta-GGA found no magnetic order in half, and typically differed by a factor of two in the rest."}, "notes": ["The values leave out spin–orbit coupling.", "The remaining notes are on the crystal's structure and ground state.", "The magnetic orders were compared without spin–orbit coupling, which is strong on Pt, and can change which is lowest."], "caution": "The crystal's structure or ground state is in some doubt; see the notes after the results.", "structure": {"cell": {"a": 2.818, "c": 11.944}, "sites": [["Pd", "1a", 0, 0, 0], ["Pd", "2g", 0, 0, 0.34], ["Pt", "1d", 0.5, 0.5, 0.5], ["Au", "2h", 0.5, 0.5, 0.1694]], "relaxed_in": "r²SCAN", "starting_structure": "a calculated one from the Alexandria database"}, "values": {"log_moment_slope_with_log_volume": 0.59, "hydrostatic_bulk_modulus_GPa": 185}, "ground_state": {"method": "r²SCAN", "program": "dft", "energy_above_hull_meV_per_atom": 22, "magnetic_order": "ferromagnetic", "kind_of_order_is_decided_in_this_method": false}, "notes_on_the_results": {"notes": ["With 2% less and more volume (steps of 0.02 in ln V), and the shape and atoms relaxed, in the same magnetic order, the pressure changes by +3.91 and −3.48 GPa, which is a bulk modulus of 185 GPa. Each 1% of volume changes a by 0.33% and c by 0.35%.", "The integral of the spin density's size, which is 0.22 μB per atom, changes by −1.32% when squeezed and by +1.03% when stretched, so d ln m/d ln V is 0.59. The net moment changes by −0.012 and +0.009 μB per formula unit.", "The remaining notes are on the crystal's structure and ground state.", "The magnetic order is undecided, since the lowest states are too close to rank with confidence. DFT often gives a metal weak moments that the real one lacks, so this one's may not be real.", "Spin–orbit coupling takes the ground state's density of states at the Fermi level from 0.73 to 0.89 per eV per atom. So large a change may come from a sharp peak, and is then unreliable.", "Spin–orbit coupling takes the ground state's largest spin moment from 0.37 to 0.24 μB."]}, "run_times": {"this_property": ["r²SCAN relaxation in a fixed cell, 7 runs (6 atoms, 972 k-points, spin-polarised): from 10 s (1 step) to 26 s (3 steps) on 16 vCPUs, summing to 1.9 min."]}}